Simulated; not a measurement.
{"formula": "Tl", "space_group": "P6_3/mmc", "property": "sound speeds, the Debye temperature, and rough estimates of the thermal conductivity", "method": {"name": "Christoffel's equation for sound, starting from the crystal as relaxed in PBEsol", "program": "dft", "run_in": "PBEsol", "by_quantity": ["Debye temperature, longitudinal speed of sound, transverse speed of sound: PBEsol, from the elastic constants"], "in_general": "The elastic constants, from strained cells in the ground state's own method, give the speeds and the Debye temperature. Cahill's model gives the conductivity of a glass, and Slack's formula a rough one for the crystal, with no scattering calculated and the anharmonicity guessed from Poisson's ratio. In our test on 51 measured crystals, with r²SCAN's elastic constants, Slack's was typically off by a factor of 2.6, either way. The ground state's own program gives the stresses. Our own scripts fit the elastic constants to them, and apply the published formulas."}, "structure": {"cell": {"a": 3.464, "c": 5.5}, "sites": [["Tl", "2c", "1/3", "2/3", 0.25]], "relaxed_in": "PBEsol", "starting_structure": "a measured one from the Crystallography Open Database"}, "values": {"longitudinal_sound_speed_of_a_polycrystal_in_km/s": 1.97, "shear_sound_speed_of_a_polycrystal_in_km/s": 0.77, "Debye_mean_of_the_sound_speeds_in_km/s": 0.85, "highest_sound_speed_in_any_direction_in_km/s": 2.23, "lowest_sound_speed_in_any_direction_in_km/s": 0.58, "acoustic_impedance_of_a_polycrystal_in_MRayl": 23.4, "Debye_temperature_from_the_elastic_constants_in_K": 82, "least_lattice_thermal_conductivity_at_300_K_by_Cahill's_model_in_W/(m_K)": 0.21, "lattice_thermal_conductivity_at_300_K_by_Slack's_formula_in_W/(m_K)": null}, "notes_on_the_results": {"notes": ["Sound, from the elastic constants by the DFT code's PBEsol: in a polycrystal 1.97 km/s lengthwise and 0.77 in shear, from a bulk modulus of 37.0 GPa, a shear modulus of 7.0 GPa and a density of 11.88 g/cm³. Its acoustic impedance is 23.4 MRayl.", "The three waves' speeds in km/s are 1.90, 0.87 and 0.58 along a; 2.23, 0.87 and 0.87 along c. Over all directions they range from 0.58 to 2.23.", "Debye temperature: 82 K, from a mean speed of 0.85 km/s, which is over the single crystal's directions and weights the slowest waves most.", "Cahill's model gives 0.21 W/(m K) at 300 K for the conductivity that its lattice would have as a glass, which is roughly the least that it could have.", "In PBEsol it is a metal, whose electrons carry and scatter heat, so Slack's estimate is left out."]}, "run_times": {"this_calculation": ["PBEsol relaxation in a fixed cell for the elastic constants, 2 runs (2 atoms, 8,640 k-points, 1 step): 4 to 5 s each on 4 vCPUs (AMD EPYC).", "PBEsol relaxation in a fixed cell for the elastic constants, 2 runs (2 atoms, 8,640 k-points, 3 steps): 13 to 14 s each on 16 vCPUs (AMD EPYC).", "Together these used 7.8 vCPU-minutes."]}}